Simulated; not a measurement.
{"formula": "C17H14Cl2O3", "space_group": "P-1", "property": "electric field gradients and quadrupole couplings", "method": {"name": "r²SCAN+rVV10", "program": "dft", "known_error": "In our tests on 74 crystals, 83 quadrupole couplings of various elements lay typically 10% from the measured ones, and within 25% four times in five, though small ones can be far off."}, "notes": ["The gradients are for atoms at rest. Vzz is the tensor's principal value of largest size. A coupling is the size of eQVzz/h, for the isotope's tabulated quadrupole moment Q (Stone, IAEA, INDC(NDS)-0833, 2021). A site's number counts its element's sites in the structure's order.", "Our tests had no ²H. Where water or a CH₃, NH₃ or NH₄ group turns, a measured coupling is an average, and can be far smaller.", "The remaining notes are on the crystal's structure and ground state.", "In a crystal of molecules, the gap in r²SCAN+rVV10 was typically 35 to 45% narrower than by G₀W₀ in our tests."], "values": {"sites": {"C1": {"Vzz_1e21_V_per_m2": 2.73, "asymmetry": 0.33}, "C2": {"Vzz_1e21_V_per_m2": 2.08, "asymmetry": 0.34}, "C3": {"Vzz_1e21_V_per_m2": -3.67, "asymmetry": 0.67}, "C4": {"Vzz_1e21_V_per_m2": 2.13, "asymmetry": 0.35}, "C5": {"Vzz_1e21_V_per_m2": 3.25, "asymmetry": 0.15}, "C6": {"Vzz_1e21_V_per_m2": 1.85, "asymmetry": 0.59}, "C7": {"Vzz_1e21_V_per_m2": 2.83, "asymmetry": 0.15}, "C8": {"Vzz_1e21_V_per_m2": 1.7, "asymmetry": 0.14}, "C9": {"Vzz_1e21_V_per_m2": 2.02, "asymmetry": 0.29}, "C10": {"Vzz_1e21_V_per_m2": -3.17, "asymmetry": 0.2}, "C11": {"Vzz_1e21_V_per_m2": 4.1, "asymmetry": 0.28}, "C12": {"Vzz_1e21_V_per_m2": 2.07, "asymmetry": 0.34}, "C13": {"Vzz_1e21_V_per_m2": 4.69, "asymmetry": 0.14}, "C14": {"Vzz_1e21_V_per_m2": -3.38, "asymmetry": 0.8}, "C15": {"Vzz_1e21_V_per_m2": -3.0, "asymmetry": 0.47}, "C16": {"Vzz_1e21_V_per_m2": 4.22, "asymmetry": 0.27}, "C17": {"Vzz_1e21_V_per_m2": 4.37, "asymmetry": 0.08}, "H1": {"Vzz_1e21_V_per_m2": 2.9, "asymmetry": 0.1, "isotope": "2H", "quadrupole_coupling_size_MHz": 0.2, "highest_NQR_line_MHz": 0.155}, "H2": {"Vzz_1e21_V_per_m2": 2.71, "asymmetry": 0.08, "isotope": "2H", "quadrupole_coupling_size_MHz": 0.187, "highest_NQR_line_MHz": 0.144}, "H3": {"Vzz_1e21_V_per_m2": 2.82, "asymmetry": 0.07, "isotope": "2H", "quadrupole_coupling_size_MHz": 0.195, "highest_NQR_line_MHz": 0.15}, "H4": {"Vzz_1e21_V_per_m2": 2.83, "asymmetry": 0.09, "isotope": "2H", "quadrupole_coupling_size_MHz": 0.196, "highest_NQR_line_MHz": 0.151}, "H5": {"Vzz_1e21_V_per_m2": 2.93, "asymmetry": 0.05, "isotope": "2H", "quadrupole_coupling_size_MHz": 0.202, "highest_NQR_line_MHz": 0.154}, "H6": {"Vzz_1e21_V_per_m2": 2.87, "asymmetry": 0.08, "isotope": "2H", "quadrupole_coupling_size_MHz": 0.198, "highest_NQR_line_MHz": 0.153}, "H7": {"Vzz_1e21_V_per_m2": 2.93, "asymmetry": 0.1, "isotope": "2H", "quadrupole_coupling_size_MHz": 0.203, "highest_NQR_line_MHz": 0.157}, "H8": {"Vzz_1e21_V_per_m2": 2.93, "asymmetry": 0.08, "isotope": "2H", "quadrupole_coupling_size_MHz": 0.203, "highest_NQR_line_MHz": 0.156}, "H9": {"Vzz_1e21_V_per_m2": 2.7, "asymmetry": 0.08, "isotope": "2H", "quadrupole_coupling_size_MHz": 0.187, "highest_NQR_line_MHz": 0.144}, "H10": {"Vzz_1e21_V_per_m2": 2.58, "asymmetry": 0.08, "isotope": "2H", "quadrupole_coupling_size_MHz": 0.178, "highest_NQR_line_MHz": 0.137}, "H11": {"Vzz_1e21_V_per_m2": 2.61, "asymmetry": 0.09, "isotope": "2H", "quadrupole_coupling_size_MHz": 0.18, "highest_NQR_line_MHz": 0.139}, "H12": {"Vzz_1e21_V_per_m2": 2.8, "asymmetry": 0.04, "isotope": "2H", "quadrupole_coupling_size_MHz": 0.194, "highest_NQR_line_MHz": 0.147}, "H13": {"Vzz_1e21_V_per_m2": 2.74, "asymmetry": 0.09, "isotope": "2H", "quadrupole_coupling_size_MHz": 0.189, "highest_NQR_line_MHz": 0.146}, "H14": {"Vzz_1e21_V_per_m2": 2.67, "asymmetry": 0.07, "isotope": "2H", "quadrupole_coupling_size_MHz": 0.184, "highest_NQR_line_MHz": 0.142}, "O1": {"Vzz_1e21_V_per_m2": 17.0, "asymmetry": 0.59, "isotope": "17O", "quadrupole_coupling_size_MHz": 10.5, "highest_NQR_line_MHz": 2.97}, "O2": {"Vzz_1e21_V_per_m2": 17.6, "asymmetry": 0.67, "isotope": "17O", "quadrupole_coupling_size_MHz": 10.9, "highest_NQR_line_MHz": 3.04}, "O3": {"Vzz_1e21_V_per_m2": -16.7, "asymmetry": 0.06, "isotope": "17O", "quadrupole_coupling_size_MHz": 10.3, "highest_NQR_line_MHz": 3.1}, "Cl1": {"Vzz_1e21_V_per_m2": 34.6, "asymmetry": 0.11, "Vzz_axis": "towards a neighbouring C", "isotope": "35Cl", "quadrupole_coupling_size_MHz": 68.3, "highest_NQR_line_MHz": 34.2}, "Cl2": {"Vzz_1e21_V_per_m2": 35.2, "asymmetry": 0.12, "Vzz_axis": "towards a neighbouring C", "isotope": "35Cl", "quadrupole_coupling_size_MHz": 69.5, "highest_NQR_line_MHz": 34.8}}}, "structure": {"cell": {"a": 3.757, "b": 12.13, "c": 16.697, "alpha": 70.47, "beta": 84.27, "gamma": 86.93}, "sites": [["C", "2i", 0.0149, 0.3255, 0.3124], ["C", "2i", 0.0191, 0.1703, 0.0661], ["C", "2i", 0.0345, 0.3189, 0.3964], ["C", "2i", 0.0536, 0.9605, 0.14], ["C", "2i", 0.1133, 0.4288, 0.2488], ["C", "2i", 0.1378, 0.7438, 0.201], ["C", "2i", 0.1322, 0.0587, 0.0684], ["C", "2i", 0.1453, 0.0231, 0.7884], ["C", "2i", 0.1556, 0.4109, 0.4175], ["C", "2i", 0.1774, 0.8142, 0.8633], ["C", "2i", 0.1867, 0.8479, 0.1383], ["C", "2i", 0.2205, 0.5262, 0.2664], ["C", "2i", 0.2178, 0.6102, 0.9316], ["C", "2i", 0.2439, 0.5139, 0.352], ["C", "2i", 0.2579, 0.9126, 0.7895], ["C", "2i", 0.2896, 0.6356, 0.1918], ["C", "2i", 0.4625, 0.0167, 0.3511], ["H", "2i", 0.0227, 0.2625, 0.7402], ["H", "2i", 0.0725, 0.3986, 0.0564], ["H", "2i", 0.0818, 0.7466, 0.7031], ["H", "2i", 0.084, 0.2439, 0.009], ["H", "2i", 0.0983, 0.4372, 0.1827], ["H", "2i", 0.1786, 0.4032, 0.4831], ["H", "2i", 0.2118, 0.0981, 0.7325], ["H", "2i", 0.2814, 0.0471, 0.0129], ["H", "2i", 0.2991, 0.0279, 0.6194], ["H", "2i", 0.3241, 0.6173, 0.9884], ["H", "2i", 0.3363, 0.5355, 0.9156], ["H", "2i", 0.3466, 0.8466, 0.0807], ["H", "2i", 0.3059, 0.054, 0.3945], ["H", "2i", 0.3036, 0.9537, 0.3367], ["O", "2i", 0.3042, 0.7104, 0.8587], ["O", "2i", 0.4463, 0.8876, 0.7238], ["O", "2i", 0.451, 0.6283, 0.1256], ["Cl", "2i", 0.1014, 0.8075, 0.5217], ["Cl", "2i", 0.3968, 0.6262, 0.3824]], "relaxed_in": "r²SCAN+rVV10", "starting_structure": "a measured one from the Crystallography Open Database"}, "ground_state": {"method": "r²SCAN+rVV10", "program": "dft", "energy_above_hull_meV_per_atom": 257, "magnetic_order": "none"}, "notes_on_the_results": {"notes": ["By Löwdin's projections, Cl1's p orbital along the axis of Vzz holds 1.28 electrons, and the two across it 1.94 each on average; Cl2's p orbital along the axis of Vzz holds 1.28 electrons, and the two across it 1.93 each on average. These counts move charge from anions to cations, so they compare only between sites with like neighbours, and to about 0.03 electron. In our tests such counts followed large changes of a gradient, but not always those of about 10%."]}, "run_times": {"this_property": ["r²SCAN+rVV10 single point with electric field gradients (72 atoms, 60 k-points): 38 s on 16 vCPUs (Intel Xeon).", "r²SCAN+rVV10 single point (72 atoms, 60 k-points): 62 s on 16 vCPUs (Intel Xeon).", "Together these used 27 vCPU-minutes."]}}